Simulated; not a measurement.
{"formula": "SiS2", "space_group": "P2_1/c", "property": "refractive index and optical absorption", "method": {"name": "r²SCAN by independent particles, moved to HSE06's gap, without excitons, local fields, phonons or spin–orbit coupling", "program": "dft", "known_error": "In our tests on 54 crystals with direct gaps over 1.2 eV, it missed the refractive index measured below the gap by 3% on average, while Abbe numbers were about a quarter too high, and absorption near the edge was often only half the measured."}, "notes": ["The onsets share the error of HSE06's gap. In our tests on 150 semiconductors to which it gave 1 to 4 eV, HSE06 missed the measured gap by 0.3 eV on average, and was up to about 1 eV too narrow in ionic ones.", "The remaining notes are on the crystal's structure and ground state.", "The gap in r²SCAN is typically 20 to 30% too narrow, by our tests."], "caution": "The crystal's structure or ground state is in some doubt; see the notes after the results.", "structure": {"cell": {"a": 7.39, "b": 7.52, "c": 15.081, "beta": 101.89}, "sites": [["Si", "4e", 0.0591, 0.1406, 0.3365], ["Si", "4e", 0.1966, 0.1294, 0.6645], ["Si", "4e", 0.3653, 0.1295, 0.0009], ["S", "4e", 0.0863, 0.611, 0.9036], ["S", "4e", 0.0894, 0.1276, 0.921], ["S", "4e", 0.2242, 0.6228, 0.2308], ["S", "4e", 0.2554, 0.1409, 0.2495], ["S", "4e", 0.4054, 0.1372, 0.5843], ["S", "4e", 0.4143, 0.6184, 0.5713]], "relaxed_in": "r²SCAN", "starting_structure": "a calculated one from the Materials Project"}, "values": {"refractive_index_at_long_wavelengths": 2.18, "electronic_permittivity": 4.76, "refractive_index_at_589_nm": 2.25, "refractive_index_at_589_nm_by_polarisation": {"at 33° from c": 2.2, "along b": 2.27, "at 21° from a": 2.28}, "birefringence_at_long_wavelengths": 0.075, "birefringence_at_589_nm": 0.08, "abbe_number": 23, "onset_of_direct_absorption_at_1_per_μm_eV": 4.1, "onset_above_band_gap_eV": 0.24, "onset_of_direct_absorption_at_10_per_μm_eV": 4.73, "direct_absorption_at_589_nm_per_μm": 0, "efficiency_of_an_ideal_solar_cell_0.5_μm_thick_by_direct_absorption_percent": 0.0}, "ground_state": {"method": "r²SCAN", "program": "dft", "energy_above_hull_meV_per_atom": 18, "magnetic_order": "none"}, "notes_on_the_results": {"notes": ["Every transition is moved up by 0.68 eV, which makes the least direct gap 3.86 eV, as in HSE06. That is also its band gap.", "The transition across r²SCAN's least direct gap, at Γ, is forbidden or nearly so: its Kane energy 2|p|²/m is under 0.01 eV. The first transition at that point whose mean Kane energy is 1 eV or more lies 0.66 eV higher.", "Some polarisation reaches 1 per μm at 3.98 eV, and at 4.35 eV all of them do, a spread of 0.37 eV. The first polarisation lies nearly perpendicular to the ab plane and the last along b, 90° apart.", "Up to 11 eV, the mean ε₂, smoothed, has a peak of 9.0 at 8.2 eV.", "The remaining notes are on the crystal's structure and ground state.", "The crystal lies 18 meV per atom above another structure of this formula, one built by analogy with a form of GeS₂, in space group P2_1/c too, whose strongest bonds, judged by their lengths, form layers."]}, "run_times": {"this_property": ["HSE06 single point with band energies (36 atoms, 9 k-points, bands at 1 k-point): 24 s on 32 vCPUs (AMD EPYC).", "r²SCAN single point with independent-particle optics, 2 runs (36 atoms, 24 k-points): 17 s (1 k-point for the optics, 69 empty bands) and 6.0 min (152 empty bands) on 16 vCPUs (AMD EPYC).", "Together these used 1.9 vCPU-hours."]}}